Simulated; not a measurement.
{"formula": "HfNiSi", "space_group": "Pnma", "property": "band gap", "method": {"name": "HSE06, without phonons or spin–orbit coupling, but for the values that name the coupling", "program": "dft", "known_error": "In our tests HSE06 closed several narrow gaps, of up to 0.3 eV, and an optical one of 0.75 eV. A zero can also be false where the real crystal has a lower symmetry."}, "caution": "The crystal's structure or ground state is in some doubt; see the notes after the results.", "values": {"band_gap_eV": 0.0, "band_gap_with_spin_orbit_eV": 0.0}, "structure": {"cell": {"a": 6.393, "b": 3.771, "c": 7.18}, "sites": [["Hf", "4c", 0.0166, 0.25, 0.1856], ["Ni", "4c", 0.1399, 0.25, 0.5616], ["Si", "4c", 0.2725, 0.25, 0.8859]], "relaxed_in": "r²SCAN", "starting_structure": "a calculated one from the Materials Project"}, "ground_state": {"method": "r²SCAN", "program": "dft", "energy_above_hull_meV_per_atom": 0, "band_gap_eV": 0.0, "band_gap_with_spin_orbit_eV": 0.0, "magnetic_order": "none"}, "notes_on_the_results": {"notes": ["The valence and conduction bands overlap, by at least 0.33 eV.", "When HSE06 is made self-consistent with spin–orbit coupling, any gap is still under 0.05 eV.", "The remaining notes are on the crystal's structure and ground state.", "Learned potentials relaxed some other structures of this formula and put them higher, and DFT didn't calculate them, so one may still be lower."]}, "run_times": {"this_property": ["HSE06 single point with band energies (12 atoms, 108 k-points, bands at 10 k-points): 47 s on 16 vCPUs (AMD EPYC).", "HSE06+SOC single point with band energies (12 atoms, 108 k-points, bands at 3 k-points): 3.3 min on 32 vCPUs (AMD EPYC).", "Together these used 2.0 vCPU-hours."]}}